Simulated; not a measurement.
{"formula": "NaZnGaF6", "space_group": "P-31c", "property": "refractive index and optical absorption", "method": {"name": "r²SCAN by independent particles, moved to HSE06's gap, without excitons, local fields, phonons or spin–orbit coupling", "program": "dft", "known_error": "In our tests on 54 crystals with direct gaps over 1.2 eV, it missed the refractive index measured below the gap by 3% on average, while Abbe numbers were about a quarter too high, and absorption near the edge was often only half the measured."}, "notes": ["The onsets rest on HSE06's gap, which is too narrow in such halides, and leave out excitons, which lower a real edge and so take back part of that error. In our tests on five, that gap lay from 1.5 eV under the measured edge of absorption to 0.3 above it.", "The remaining notes are on the crystal's structure and ground state.", "The gap of a halide in r²SCAN is typically 25 to 35% too narrow, by our tests."], "structure": {"cell": {"a": 5.196, "c": 9.619}, "sites": [["Na", "2b", 0, 0, 0], ["Zn", "2c", "1/3", "2/3", 0.25], ["Ga", "2d", "2/3", "1/3", 0.25], ["F", "12i", 0.0196, 0.3726, 0.6409]], "relaxed_in": "r²SCAN", "starting_structure": "a calculated one from the Alexandria database"}, "values": {"refractive_index_at_long_wavelengths": 1.41, "electronic_permittivity": 1.99, "refractive_index_at_589_nm": 1.42, "refractive_index_at_589_nm_by_polarisation": {"across c": 1.43, "along c": 1.4}, "birefringence_at_long_wavelengths": 0.021, "birefringence_at_589_nm": 0.022, "abbe_number": 100, "onset_of_direct_absorption_at_1_per_μm_eV": 8.49, "onset_above_band_gap_eV": 0.97, "onset_of_direct_absorption_at_10_per_μm_eV": 8.96, "direct_absorption_at_589_nm_per_μm": 0, "efficiency_of_an_ideal_solar_cell_0.5_μm_thick_by_direct_absorption_percent": 0.0}, "ground_state": {"method": "r²SCAN", "program": "dft", "energy_above_hull_meV_per_atom": 0, "magnetic_order": "none"}, "notes_on_the_results": {"notes": ["Every transition is moved up by 1.77 eV, which makes the least direct gap 7.55 eV, as in HSE06. The band gap in HSE06 is 7.52 eV, and without phonons nothing is absorbed between the two.", "The transition across r²SCAN's least direct gap, at Γ, is weak: its Kane energy 2|p|²/m is 0.09 eV, as a mean over polarisations (0.14 across c and 0.00 along c). That is summed over the 4 transitions within about 0.03 eV of the lowest. The first transition at that point whose mean Kane energy is 1 eV or more lies 1.01 eV higher.", "Direct absorption that is under 1 per μm, but can still matter in a thick piece, begins at the least direct gap of 7.55 eV.", "Some polarisation reaches 1 per μm at 8.24 eV, and at 8.55 eV all of them do, a spread of 0.30 eV. By axis, it is first reached at 8.24 eV across c and 8.55 eV along c.", "Up to 15 eV, the mean ε₂, smoothed by 0.1 eV, has peaks of 1.0 at 11.5 eV and 1.4 at 14.4 eV."]}, "run_times": {"this_property": ["HSE06 single point with band energies (18 atoms, 32 k-points, bands at 1 k-point): 16 s on 16 vCPUs (AMD EPYC).", "r²SCAN single point with independent-particle optics (18 atoms, 75 k-points, 130 bands, k·p interpolation between the k-points): 54 s on 4 vCPUs (AMD EPYC).", "r²SCAN single point with independent-particle optics (18 atoms, 75 k-points, 1 k-point for the optics, 36 empty bands): 15 s on 4 vCPUs (AMD EPYC).", "Together these used 8.9 vCPU-minutes."]}}